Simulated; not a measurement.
{"formula": "C12H6Li2O4", "space_group": "P2_1/c", "property": "infrared spectrum", "method": {"name": "r²SCAN+rVV10, from the harmonic vibrations at Γ and the Born charges, with the response to a field in r²SCAN", "program": "dft", "known_error": "In our tests of r²SCAN on 200 measured infrared and Raman lines of 41 crystals, half of the frequencies were within 1.6% and nine in ten within 7%, soft ones worst, but no intensity was compared with a measurement."}, "notes": ["By symmetry, the optical modes are 36Ag + 36Bg, seen in Raman spectra alone; and 35Au + 34Bu, seen in infrared spectra alone.", "Only a few kinds of bond are examined in naming a mode's motion, so it may also stretch others.", "The lines are at their harmonic, transverse frequencies. Stability away from Γ wasn't calculated. Intensities are areas, averaged over directions and for a mole of the formula as it's written. A relative one has the largest as 100, and is null where symmetry forbids the line. Brackets give the direction of the field that is absorbed. Only the main shares of the kinetic energy are given.", "Harmonic stretches of bonds to H lie several per cent above the real ones.", "The remaining notes are on the crystal's structure and ground state.", "The gap in r²SCAN+rVV10 is typically 20 to 30% too narrow, by our tests."], "caution": "The crystal's structure or ground state is in some doubt; see the notes after the results.", "values": {"infrared_active_lines": 69, "strongest_line_cm-1": 1382, "its_intensity_km_per_mol": 2522, "total_intensity_km_per_mol": 7604, "highest_polar_longitudinal_frequency_cm-1": 3206, "lines": [{"frequency_cm-1": 76, "symmetry": "Au (∥ b)", "relative_intensity": 0, "raman_active": false, "kinetic_energy": "C 48%, O 44%", "motion": "shifts C₁₂H₆O₄ groups"}, {"frequency_cm-1": 77, "symmetry": "Bu (⊥ b)", "relative_intensity": 0, "raman_active": false, "kinetic_energy": "C 53%, O 37%", "motion": "bends C₁₂H₆O₄ groups"}, {"frequency_cm-1": 101, "symmetry": "Bu (⊥ b)", "relative_intensity": 0, "raman_active": false, "kinetic_energy": "C 62%, O 31%", "motion": "shifts C₁₂H₆O₄ groups"}, {"frequency_cm-1": 107, "symmetry": "Ag", "relative_intensity": null, "raman_active": true, "kinetic_energy": "O 52%, C 41%", "motion": "turns C₁₂H₆O₄ groups"}, {"frequency_cm-1": 120, "symmetry": "Au (∥ b)", "relative_intensity": 0, "raman_active": false, "kinetic_energy": "C 57%, O 34%", "motion": "bends C₁₂H₆O₄ groups"}, {"frequency_cm-1": 124, "symmetry": "Bg", "relative_intensity": null, "raman_active": true, "kinetic_energy": "C 56%, O 39%", "motion": "turns C₁₂H₆O₄ groups"}, {"frequency_cm-1": 126, "symmetry": "Bg", "relative_intensity": null, "raman_active": true, "kinetic_energy": "C 57%, O 37%", "motion": "turns C₁₂H₆O₄ groups"}, {"frequency_cm-1": 133, "symmetry": "Ag", "relative_intensity": null, "raman_active": true, "kinetic_energy": "C 63%, O 32%", "motion": "turns C₁₂H₆O₄ groups"}, {"frequency_cm-1": 134, "symmetry": "Au (∥ b)", "relative_intensity": 0, "raman_active": false, "kinetic_energy": "C 86%", "motion": "shifts C₁₂H₆O₄ groups"}, {"frequency_cm-1": 162, "symmetry": "Bg", "relative_intensity": null, "raman_active": true, "kinetic_energy": "O 78%"}, {"frequency_cm-1": 170, "symmetry": "Bu (⊥ b)", "relative_intensity": 0, "raman_active": false, "kinetic_energy": "O 63%, C 34%", "motion": "bends C₁₂H₆O₄ groups"}, {"frequency_cm-1": 176, "symmetry": "Au (∥ b)", "relative_intensity": 0, "raman_active": false, "kinetic_energy": "O 63%, C 32%", "motion": "bends C₁₂H₆O₄ groups"}, {"frequency_cm-1": 184, "symmetry": "Ag", "relative_intensity": null, "raman_active": true, "kinetic_energy": "O 74%, C 15%", "motion": "bends C₁₂H₆O₄ groups"}, {"frequency_cm-1": 189, "symmetry": "Bg", "relative_intensity": null, "raman_active": true, "kinetic_energy": "C 64%, O 23%", "motion": "turns C₁₂H₆O₄ groups"}, {"frequency_cm-1": 191, "symmetry": "Ag", "relative_intensity": null, "raman_active": true, "kinetic_energy": "C 62%, O 24%", "motion": "turns C₁₂H₆O₄ groups"}, {"frequency_cm-1": 206, "symmetry": "Au (∥ b)", "relative_intensity": 0, "raman_active": false, "kinetic_energy": "O 86%", "motion": "bends C₁₂H₆O₄ groups"}, {"frequency_cm-1": 221, "symmetry": "Ag", "relative_intensity": null, "raman_active": true, "kinetic_energy": "C 48%, O 42%", "motion": "bends C₁₂H₆O₄ groups"}, {"frequency_cm-1": 232, "symmetry": "Bu (⊥ b)", "relative_intensity": 0, "raman_active": false, "kinetic_energy": "C 69%, H 17%", "motion": "bends C₁₂H₆O₄ groups"}, {"frequency_cm-1": 236, "symmetry": "Bg", "relative_intensity": null, "raman_active": true, "kinetic_energy": "C 48%, O 41%", "motion": "bends C₁₂H₆O₄ groups"}, {"frequency_cm-1": 237, "symmetry": "Au (∥ b)", "relative_intensity": 0, "raman_active": false, "kinetic_energy": "C 73%, H 18%", "motion": "bends C₁₂H₆O₄ groups"}, {"frequency_cm-1": 238, "symmetry": "Ag", "relative_intensity": null, "raman_active": true, "kinetic_energy": "O 46%, C 41%", "motion": "bends C₁₂H₆O₄ groups"}, {"frequency_cm-1": 247, "symmetry": "Bg", "relative_intensity": null, "raman_active": true, "kinetic_energy": "O 57%, C 39%", "motion": "bends C₁₂H₆O₄ groups"}, {"frequency_cm-1": 264, "symmetry": "Bu (⊥ b)", "relative_intensity": 0, "raman_active": false, "kinetic_energy": "O 82%", "motion": "bends C₁₂H₆O₄ groups"}, {"frequency_cm-1": 275, "symmetry": "Bg", "relative_intensity": null, "raman_active": true, "kinetic_energy": "O 52%, Li 25%, C 22%", "motion": "bends C₁₂H₆O₄ groups"}, {"frequency_cm-1": 305, "symmetry": "Ag", "relative_intensity": null, "raman_active": true, "kinetic_energy": "O 51%, C 26%, Li 23%", "motion": "bends C₁₂H₆O₄ groups"}, {"frequency_cm-1": 307, "symmetry": "Bu (⊥ b)", "relative_intensity": 0, "raman_active": false, "kinetic_energy": "C 80%", "motion": "bends C₁₂H₆O₄ groups"}, {"frequency_cm-1": 311, "symmetry": "Au (∥ b)", "relative_intensity": 0, "raman_active": false, "kinetic_energy": "C 71%, Li 17%", "motion": "bends C₁₂H₆O₄ groups"}, {"frequency_cm-1": 332, "symmetry": "Au (∥ b)", "relative_intensity": 2, "raman_active": false, "kinetic_energy": "Li 47%, C 34%, O 15%"}, {"frequency_cm-1": 343, "symmetry": "Ag", "relative_intensity": null, "raman_active": true, "kinetic_energy": "Li 75%, O 20%"}, {"frequency_cm-1": 357, "symmetry": "Bg", "relative_intensity": null, "raman_active": true, "kinetic_energy": "Li 77%"}, {"frequency_cm-1": 361, "symmetry": "Au (∥ b)", "relative_intensity": 5, "raman_active": false, "kinetic_energy": "Li 64%, O 24%"}, {"frequency_cm-1": 363, "symmetry": "Bu (⊥ b)", "relative_intensity": 1, "raman_active": false, "kinetic_energy": "C 35%, O 34%, Li 26%", "motion": "bends C₁₂H₆O₄ groups"}, {"frequency_cm-1": 375, "symmetry": "Bu (⊥ b)", "relative_intensity": 9, "raman_active": false, "kinetic_energy": "Li 66%, O 19%"}, {"frequency_cm-1": 383, "symmetry": "Bu (⊥ b)", "relative_intensity": 17, "raman_active": false, "kinetic_energy": "Li 61%, C 27%"}, {"frequency_cm-1": 409, "symmetry": "Ag", "relative_intensity": null, "raman_active": true, "kinetic_energy": "Li 78%"}, {"frequency_cm-1": 412, "symmetry": "Au (∥ b)", "relative_intensity": 6, "raman_active": false, "kinetic_energy": "Li 40%, C 39%"}, {"frequency_cm-1": 417, "symmetry": "Bg", "relative_intensity": null, "raman_active": true, "kinetic_energy": "Li 62%, C 26%"}, {"frequency_cm-1": 425, "symmetry": "Bg", "relative_intensity": null, "raman_active": true, "kinetic_energy": "C 54%, Li 29%, H 16%", "motion": "bends C₁₂H₆O₄ groups"}, {"frequency_cm-1": 427, "symmetry": "Ag", "relative_intensity": null, "raman_active": true, "kinetic_energy": "C 73%, H 22%", "motion": "bends C₁₂H₆O₄ groups"}, {"frequency_cm-1": 433, "symmetry": "Au (∥ b)", "relative_intensity": 0, "raman_active": false, "kinetic_energy": "Li 50%, C 25%, O 23%"}, {"frequency_cm-1": 439, "symmetry": "Bu (⊥ b)", "relative_intensity": 2, "raman_active": false, "kinetic_energy": "Li 62%, C 28%"}, {"frequency_cm-1": 439, "symmetry": "Ag", "relative_intensity": null, "raman_active": true, "kinetic_energy": "Li 80%"}, {"frequency_cm-1": 478, "symmetry": "Au (∥ b)", "relative_intensity": 6, "raman_active": false, "kinetic_energy": "Li 40%, O 39%, C 19%"}, {"frequency_cm-1": 485, "symmetry": "Bu (⊥ b)", "relative_intensity": 23, "raman_active": false, "kinetic_energy": "O 41%, Li 36%, C 20%", "motion": "bends C₁₂H₆O₄ groups"}, {"frequency_cm-1": 499, "symmetry": "Bg", "relative_intensity": null, "raman_active": true, "kinetic_energy": "Li 68%, C 18%"}, {"frequency_cm-1": 504, "symmetry": "Au (∥ b)", "relative_intensity": 0, "raman_active": false, "kinetic_energy": "C 70%, H 29%", "motion": "bends C₁₂H₆O₄ groups"}, {"frequency_cm-1": 507, "symmetry": "Ag", "relative_intensity": null, "raman_active": true, "kinetic_energy": "C 78%, H 16%", "motion": "bends C₁₂H₆O₄ groups"}, {"frequency_cm-1": 510, "symmetry": "Bg", "relative_intensity": null, "raman_active": true, "kinetic_energy": "C 67%", "motion": "bends C₁₂H₆O₄ groups"}, {"frequency_cm-1": 513, "symmetry": "Bu (⊥ b)", "relative_intensity": 2, "raman_active": false, "kinetic_energy": "C 71%, H 28%", "motion": "bends C₁₂H₆O₄ groups"}, {"frequency_cm-1": 535, "symmetry": "Ag", "relative_intensity": null, "raman_active": true, "kinetic_energy": "C 91%", "motion": "bends C₁₂H₆O₄ groups"}, {"frequency_cm-1": 535, "symmetry": "Bg", "relative_intensity": null, "raman_active": true, "kinetic_energy": "C 91%", "motion": "bends C₁₂H₆O₄ groups"}, {"frequency_cm-1": 558, "symmetry": "Ag", "relative_intensity": null, "raman_active": true, "kinetic_energy": "O 54%, C 32%", "motion": "bends C₁₂H₆O₄ groups"}, {"frequency_cm-1": 560, "symmetry": "Bg", "relative_intensity": null, "raman_active": true, "kinetic_energy": "O 57%, C 33%", "motion": "bends C₁₂H₆O₄ groups"}, {"frequency_cm-1": 570, "symmetry": "Au (∥ b)", "relative_intensity": 4, "raman_active": false, "kinetic_energy": "O 44%, C 43%", "motion": "bends C₁₂H₆O₄ groups"}, {"frequency_cm-1": 577, "symmetry": "Bu (⊥ b)", "relative_intensity": 1, "raman_active": false, "kinetic_energy": "O 45%, C 40%", "motion": "bends C₁₂H₆O₄ groups"}, {"frequency_cm-1": 642, "symmetry": "Au (∥ b)", "relative_intensity": 0, "raman_active": false, "kinetic_energy": "C 83%", "motion": "bends C₁₂H₆O₄ groups"}, {"frequency_cm-1": 643, "symmetry": "Bu (⊥ b)", "relative_intensity": 0, "raman_active": false, "kinetic_energy": "C 84%", "motion": "bends C₁₂H₆O₄ groups"}, {"frequency_cm-1": 659, "symmetry": "Bu (⊥ b)", "relative_intensity": 0, "raman_active": false, "kinetic_energy": "C 88%", "motion": "bends C₁₂H₆O₄ groups"}, {"frequency_cm-1": 659, "symmetry": "Au (∥ b)", "relative_intensity": 0, "raman_active": false, "kinetic_energy": "C 88%", "motion": "bends C₁₂H₆O₄ groups"}, {"frequency_cm-1": 668, "symmetry": "Bg", "relative_intensity": null, "raman_active": true, "kinetic_energy": "C 67%, O 29%", "motion": "bends C₁₂H₆O₄ groups"}, {"frequency_cm-1": 672, "symmetry": "Ag", "relative_intensity": null, "raman_active": true, "kinetic_energy": "C 66%, O 30%", "motion": "bends C₁₂H₆O₄ groups"}, {"frequency_cm-1": 767, "symmetry": "Ag", "relative_intensity": null, "raman_active": true, "kinetic_energy": "C 57%, H 35%", "motion": "bends C₁₂H₆O₄ groups"}, {"frequency_cm-1": 781, "symmetry": "Bg", "relative_intensity": null, "raman_active": true, "kinetic_energy": "C 64%, H 28%", "motion": "bends C₁₂H₆O₄ groups"}, {"frequency_cm-1": 782, "symmetry": "Au (∥ b)", "relative_intensity": 0, "raman_active": false, "kinetic_energy": "C 52%, O 42%", "motion": "bends C₁₂H₆O₄ groups"}, {"frequency_cm-1": 784, "symmetry": "Bu (⊥ b)", "relative_intensity": 8, "raman_active": false, "kinetic_energy": "C 54%, O 40%", "motion": "bends C₁₂H₆O₄ groups"}, {"frequency_cm-1": 799, "symmetry": "Ag", "relative_intensity": null, "raman_active": true, "kinetic_energy": "C 77%", "motion": "stretches C–C"}, {"frequency_cm-1": 800, "symmetry": "Bg", "relative_intensity": null, "raman_active": true, "kinetic_energy": "C 80%", "motion": "stretches C–C"}, {"frequency_cm-1": 803, "symmetry": "Ag", "relative_intensity": null, "raman_active": true, "kinetic_energy": "C 75%, H 23%", "motion": "bends C₁₂H₆O₄ groups"}, {"frequency_cm-1": 805, "symmetry": "Bg", "relative_intensity": null, "raman_active": true, "kinetic_energy": "C 70%, H 28%", "motion": "bends C₁₂H₆O₄ groups"}, {"frequency_cm-1": 808, "symmetry": "Bu (⊥ b)", "relative_intensity": 7, "raman_active": false, "kinetic_energy": "C 64%, O 19%, H 17%", "motion": "bends C₁₂H₆O₄ groups"}, {"frequency_cm-1": 812, "symmetry": "Au (∥ b)", "relative_intensity": 4, "raman_active": false, "kinetic_energy": "C 58%, H 24%, O 18%", "motion": "bends C₁₂H₆O₄ groups"}, {"frequency_cm-1": 854, "symmetry": "Ag", "relative_intensity": null, "raman_active": true, "kinetic_energy": "C 54%, O 36%", "motion": "bends C₁₂H₆O₄ groups"}, {"frequency_cm-1": 860, "symmetry": "Bg", "relative_intensity": null, "raman_active": true, "kinetic_energy": "C 52%, O 37%", "motion": "bends C₁₂H₆O₄ groups"}, {"frequency_cm-1": 864, "symmetry": "Au (∥ b)", "relative_intensity": 0, "raman_active": false, "kinetic_energy": "H 55%, C 43%", "motion": "bends C₁₂H₆O₄ groups"}, {"frequency_cm-1": 865, "symmetry": "Bu (⊥ b)", "relative_intensity": 0, "raman_active": false, "kinetic_energy": "H 64%, C 34%", "motion": "bends C₁₂H₆O₄ groups"}, {"frequency_cm-1": 874, "symmetry": "Ag", "relative_intensity": null, "raman_active": true, "kinetic_energy": "C 58%, H 37%", "motion": "bends C₁₂H₆O₄ groups"}, {"frequency_cm-1": 880, "symmetry": "Bg", "relative_intensity": null, "raman_active": true, "kinetic_energy": "C 58%, H 38%", "motion": "bends C₁₂H₆O₄ groups"}, {"frequency_cm-1": 944, "symmetry": "Bu (⊥ b)", "relative_intensity": 0, "raman_active": false, "kinetic_energy": "C 73%", "motion": "stretches C–C"}, {"frequency_cm-1": 946, "symmetry": "Au (∥ b)", "relative_intensity": 0, "raman_active": false, "kinetic_energy": "C 72%", "motion": "stretches C–C"}, {"frequency_cm-1": 951, "symmetry": "Ag", "relative_intensity": null, "raman_active": true, "kinetic_energy": "H 64%, C 35%", "motion": "bends C₁₂H₆O₄ groups"}, {"frequency_cm-1": 952, "symmetry": "Bg", "relative_intensity": null, "raman_active": true, "kinetic_energy": "H 66%, C 33%", "motion": "bends C₁₂H₆O₄ groups"}, {"frequency_cm-1": 956, "symmetry": "Au (∥ b)", "relative_intensity": 1, "raman_active": false, "kinetic_energy": "H 66%, C 33%", "motion": "bends C₁₂H₆O₄ groups"}, {"frequency_cm-1": 959, "symmetry": "Bu (⊥ b)", "relative_intensity": 2, "raman_active": false, "kinetic_energy": "H 65%, C 34%", "motion": "bends C₁₂H₆O₄ groups"}, {"frequency_cm-1": 980, "symmetry": "Ag", "relative_intensity": null, "raman_active": true, "kinetic_energy": "C 74%, H 22%"}, {"frequency_cm-1": 985, "symmetry": "Bg", "relative_intensity": null, "raman_active": true, "kinetic_energy": "C 74%, H 21%"}, {"frequency_cm-1": 1000, "symmetry": "Ag", "relative_intensity": null, "raman_active": true, "kinetic_energy": "H 74%, C 26%", "motion": "bends C₁₂H₆O₄ groups"}, {"frequency_cm-1": 1003, "symmetry": "Bg", "relative_intensity": null, "raman_active": true, "kinetic_energy": "H 75%, C 25%", "motion": "bends C₁₂H₆O₄ groups"}, {"frequency_cm-1": 1006, "symmetry": "Au (∥ b)", "relative_intensity": 0, "raman_active": false, "kinetic_energy": "H 74%, C 26%", "motion": "bends C₁₂H₆O₄ groups"}, {"frequency_cm-1": 1007, "symmetry": "Bu (⊥ b)", "relative_intensity": 1, "raman_active": false, "kinetic_energy": "H 74%, C 26%", "motion": "bends C₁₂H₆O₄ groups"}, {"frequency_cm-1": 1118, "symmetry": "Bu (⊥ b)", "relative_intensity": 2, "raman_active": false, "kinetic_energy": "H 48%, C 44%"}, {"frequency_cm-1": 1119, "symmetry": "Au (∥ b)", "relative_intensity": 0, "raman_active": false, "kinetic_energy": "H 49%, C 43%"}, {"frequency_cm-1": 1130, "symmetry": "Ag", "relative_intensity": null, "raman_active": true, "kinetic_energy": "C 49%, H 39%"}, {"frequency_cm-1": 1133, "symmetry": "Bg", "relative_intensity": null, "raman_active": true, "kinetic_energy": "C 49%, H 40%"}, {"frequency_cm-1": 1167, "symmetry": "Au (∥ b)", "relative_intensity": 0, "raman_active": false, "kinetic_energy": "H 68%, C 29%", "motion": "bends C₁₂H₆O₄ groups"}, {"frequency_cm-1": 1167, "symmetry": "Bu (⊥ b)", "relative_intensity": 0, "raman_active": false, "kinetic_energy": "H 66%, C 30%", "motion": "bends C₁₂H₆O₄ groups"}, {"frequency_cm-1": 1170, "symmetry": "Bg", "relative_intensity": null, "raman_active": true, "kinetic_energy": "H 86%", "motion": "bends C₁₂H₆O₄ groups"}, {"frequency_cm-1": 1172, "symmetry": "Ag", "relative_intensity": null, "raman_active": true, "kinetic_energy": "H 86%", "motion": "bends C₁₂H₆O₄ groups"}, {"frequency_cm-1": 1239, "symmetry": "Au (∥ b)", "relative_intensity": 1, "raman_active": false, "kinetic_energy": "C 72%, H 22%", "motion": "stretches C–C"}, {"frequency_cm-1": 1242, "symmetry": "Bu (⊥ b)", "relative_intensity": 3, "raman_active": false, "kinetic_energy": "C 70%, H 24%", "motion": "stretches C–C"}, {"frequency_cm-1": 1262, "symmetry": "Ag", "relative_intensity": null, "raman_active": true, "kinetic_energy": "H 63%, C 33%", "motion": "bends C₁₂H₆O₄ groups"}, {"frequency_cm-1": 1262, "symmetry": "Bg", "relative_intensity": null, "raman_active": true, "kinetic_energy": "H 62%, C 33%", "motion": "bends C₁₂H₆O₄ groups"}, {"frequency_cm-1": 1287, "symmetry": "Au (∥ b)", "relative_intensity": 0, "raman_active": false, "kinetic_energy": "H 50%, C 49%", "motion": "bends C₁₂H₆O₄ groups"}, {"frequency_cm-1": 1292, "symmetry": "Bu (⊥ b)", "relative_intensity": 0, "raman_active": false, "kinetic_energy": "H 51%, C 48%", "motion": "bends C₁₂H₆O₄ groups"}, {"frequency_cm-1": 1350, "symmetry": "Au (∥ b)", "relative_intensity": 0, "raman_active": false, "kinetic_energy": "C 55%, H 43%"}, {"frequency_cm-1": 1354, "symmetry": "Bu (⊥ b)", "relative_intensity": 3, "raman_active": false, "kinetic_energy": "C 54%, H 44%"}, {"frequency_cm-1": 1382, "symmetry": "Bu (⊥ b)", "relative_intensity": 100, "raman_active": false, "kinetic_energy": "C 68%, O 30%", "motion": "stretches C–O symmetrically"}, {"frequency_cm-1": 1391, "symmetry": "Au (∥ b)", "relative_intensity": 2, "raman_active": false, "kinetic_energy": "C 69%, O 28%", "motion": "stretches C–O symmetrically"}, {"frequency_cm-1": 1401, "symmetry": "Bg", "relative_intensity": null, "raman_active": true, "kinetic_energy": "C 66%, O 28%", "motion": "stretches C–O symmetrically"}, {"frequency_cm-1": 1414, "symmetry": "Ag", "relative_intensity": null, "raman_active": true, "kinetic_energy": "C 76%, H 15%", "motion": "stretches C–C"}, {"frequency_cm-1": 1417, "symmetry": "Bu (⊥ b)", "relative_intensity": 8, "raman_active": false, "kinetic_energy": "C 87%", "motion": "stretches C–C antisymmetrically"}, {"frequency_cm-1": 1417, "symmetry": "Au (∥ b)", "relative_intensity": 7, "raman_active": false, "kinetic_energy": "C 86%", "motion": "stretches C–C antisymmetrically"}, {"frequency_cm-1": 1420, "symmetry": "Bg", "relative_intensity": null, "raman_active": true, "kinetic_energy": "C 75%, H 19%", "motion": "stretches C–C"}, {"frequency_cm-1": 1425, "symmetry": "Bg", "relative_intensity": null, "raman_active": true, "kinetic_energy": "C 97%", "motion": "stretches C–C antisymmetrically"}, {"frequency_cm-1": 1426, "symmetry": "Ag", "relative_intensity": null, "raman_active": true, "kinetic_energy": "C 98%", "motion": "stretches C–C antisymmetrically"}, {"frequency_cm-1": 1438, "symmetry": "Ag", "relative_intensity": null, "raman_active": true, "kinetic_energy": "C 62%, O 27%", "motion": "stretches C–O symmetrically"}, {"frequency_cm-1": 1499, "symmetry": "Bg", "relative_intensity": null, "raman_active": true, "kinetic_energy": "C 66%, H 34%", "motion": "stretches C–C"}, {"frequency_cm-1": 1503, "symmetry": "Ag", "relative_intensity": null, "raman_active": true, "kinetic_energy": "C 66%, H 33%", "motion": "stretches C–C"}, {"frequency_cm-1": 1522, "symmetry": "Bu (⊥ b)", "relative_intensity": 1, "raman_active": false, "kinetic_energy": "C 77%, H 19%", "motion": "stretches C–C"}, {"frequency_cm-1": 1527, "symmetry": "Au (∥ b)", "relative_intensity": 5, "raman_active": false, "kinetic_energy": "C 76%, H 20%", "motion": "stretches C–C"}, {"frequency_cm-1": 1550, "symmetry": "Ag", "relative_intensity": null, "raman_active": true, "kinetic_energy": "C 74%, O 24%", "motion": "stretches C–O antisymmetrically"}, {"frequency_cm-1": 1576, "symmetry": "Bg", "relative_intensity": null, "raman_active": true, "kinetic_energy": "C 79%, O 18%", "motion": "stretches C–O antisymmetrically"}, {"frequency_cm-1": 1582, "symmetry": "Bu (⊥ b)", "relative_intensity": 12, "raman_active": false, "kinetic_energy": "C 75%, O 22%", "motion": "stretches C–O antisymmetrically"}, {"frequency_cm-1": 1587, "symmetry": "Au (∥ b)", "relative_intensity": 39, "raman_active": false, "kinetic_energy": "C 76%, O 21%", "motion": "stretches C–O antisymmetrically"}, {"frequency_cm-1": 1602, "symmetry": "Ag", "relative_intensity": null, "raman_active": true, "kinetic_energy": "C 93%", "motion": "stretches C–C"}, {"frequency_cm-1": 1614, "symmetry": "Bg", "relative_intensity": null, "raman_active": true, "kinetic_energy": "C 87%", "motion": "stretches C–C antisymmetrically"}, {"frequency_cm-1": 1624, "symmetry": "Bu (⊥ b)", "relative_intensity": 4, "raman_active": false, "kinetic_energy": "C 90%", "motion": "stretches C–C"}, {"frequency_cm-1": 1626, "symmetry": "Au (∥ b)", "relative_intensity": 7, "raman_active": false, "kinetic_energy": "C 90%", "motion": "stretches C–C"}, {"frequency_cm-1": 1653, "symmetry": "Ag", "relative_intensity": null, "raman_active": true, "kinetic_energy": "C 92%", "motion": "stretches C–C antisymmetrically"}, {"frequency_cm-1": 1654, "symmetry": "Bg", "relative_intensity": null, "raman_active": true, "kinetic_energy": "C 92%", "motion": "stretches C–C antisymmetrically"}, {"frequency_cm-1": 3179, "symmetry": "Ag", "relative_intensity": null, "raman_active": true, "kinetic_energy": "H 92%", "motion": "stretches C–H"}, {"frequency_cm-1": 3179, "symmetry": "Bg", "relative_intensity": null, "raman_active": true, "kinetic_energy": "H 92%", "motion": "stretches C–H"}, {"frequency_cm-1": 3179, "symmetry": "Au (∥ b)", "relative_intensity": 0, "raman_active": false, "kinetic_energy": "H 92%", "motion": "stretches C–H"}, {"frequency_cm-1": 3179, "symmetry": "Bu (⊥ b)", "relative_intensity": 0, "raman_active": false, "kinetic_energy": "H 92%", "motion": "stretches C–H"}, {"frequency_cm-1": 3186, "symmetry": "Au (∥ b)", "relative_intensity": 0, "raman_active": false, "kinetic_energy": "H 92%", "motion": "stretches C–H"}, {"frequency_cm-1": 3186, "symmetry": "Bu (⊥ b)", "relative_intensity": 0, "raman_active": false, "kinetic_energy": "H 92%", "motion": "stretches C–H"}, {"frequency_cm-1": 3186, "symmetry": "Bg", "relative_intensity": null, "raman_active": true, "kinetic_energy": "H 92%", "motion": "stretches C–H"}, {"frequency_cm-1": 3186, "symmetry": "Ag", "relative_intensity": null, "raman_active": true, "kinetic_energy": "H 92%", "motion": "stretches C–H"}, {"frequency_cm-1": 3206, "symmetry": "Au (∥ b)", "relative_intensity": 0, "raman_active": false, "kinetic_energy": "H 92%", "motion": "stretches C–H"}, {"frequency_cm-1": 3206, "symmetry": "Bu (⊥ b)", "relative_intensity": 1, "raman_active": false, "kinetic_energy": "H 92%", "motion": "stretches C–H"}, {"frequency_cm-1": 3207, "symmetry": "Ag", "relative_intensity": null, "raman_active": true, "kinetic_energy": "H 92%", "motion": "stretches C–H"}, {"frequency_cm-1": 3208, "symmetry": "Bg", "relative_intensity": null, "raman_active": true, "kinetic_energy": "H 92%", "motion": "stretches C–H"}]}, "structure": {"cell": {"a": 10.192, "b": 5.347, "c": 8.355, "beta": 100.76}, "sites": [["Li", "4e", 0.014, 0.1144, 0.147], ["H", "4e", 0.2732, 0.1774, 0.208], ["H", "4e", 0.2979, 0.6449, 0.4416], ["H", "4e", 0.497, 0.0545, 0.1673], ["C", "4e", 0.1401, 0.611, 0.1127], ["C", "4e", 0.2713, 0.5258, 0.0759], ["C", "4e", 0.3281, 0.2032, 0.6391], ["C", "4e", 0.3415, 0.6792, 0.9892], ["C", "4e", 0.4533, 0.2288, 0.1177], ["C", "4e", 0.4711, 0.6146, 0.9668], ["O", "4e", 0.0776, 0.0351, 0.6913], ["O", "4e", 0.1005, 0.6716, 0.5683]], "relaxed_in": "r²SCAN+rVV10", "starting_structure": "a measured one from the Crystallography Open Database"}, "ground_state": {"method": "r²SCAN+rVV10", "program": "dft", "energy_above_hull_meV_per_atom": 140, "magnetic_order": "none"}, "notes_on_the_results": {"notes": ["The Born charges, as means over directions and each element's atoms, are 1.29 for Li, 0.12 for H, 0.25 for C and −1.58 for O. A line's dipole needn't follow from the mean Born charges, since their principal values run from 1.02 to 1.60 for Li, from −1.02 to 3.54 for C and from −2.86 to −0.78 for O.", "The remaining notes are on the crystal's structure and ground state.", "Its volume ends 5% smaller than in the measured structure from which it began."]}, "run_times": {"this_property": ["r²SCAN+rVV10 finite-difference Γ-point phonons with their ground state (48 atoms, 36 k-points): 10 min on 16 vCPUs (Intel Xeon).", "r²SCAN DFPT permittivity and Born charges with their ground state (48 atoms, 36 k-points, further k-points of its own for the field's response): 30 s on 16 vCPUs (AMD EPYC).", "Together these used 2.9 vCPU-hours."]}}